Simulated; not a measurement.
{"formula": "SrCa3Sn2", "space_group": "Pmc2_1", "property": "Raman spectrum", "method": {"name": "harmonic modes at Γ, from force constants, Born charges and Raman tensors by perturbation theory in r²SCAN, with Placzek's formula for a powder's areas at 532 nm and 300 K, off resonance", "program": "The DFT code, with our own scripts for the modes, their symmetries and their areas", "known_error": "In our tests on 40 insulators, half of 110 measured Raman lines were met within 1.4%, and nine in ten within 7%."}, "notes": ["Strongest means of largest area. Widths aren't calculated, and a narrow line may stand taller.", "Polar modes are given at their transverse frequencies, with only the Raman area that is scattered within about 15 cm⁻¹ of those. Their longitudinal and oblique waves scatter at other frequencies, and are left out of the lines, the total and the shares.", "Stability away from Γ wasn't calculated.", "The values leave out spin–orbit coupling."], "caution": "Some of these results are doubtful; see the notes after them.", "values": {"lines_allowed_by_symmetry": 33, "strongest_line_cm-1": null, "strongest_line_percent_of_area": null, "strongest_line_efficiency_1e-9_per_cm_per_sr": null, "total_efficiency_1e-9_per_cm_per_sr": null, "lines": [{"frequency_cm-1": 60, "symmetry": "A2", "area_percent_of_strongest": null, "kinetic_energy_and_motion": "Sn 77%"}, {"frequency_cm-1": 66, "symmetry": "A1", "area_percent_of_strongest": null, "kinetic_energy_and_motion": "Sn 64%, Sr 20%, Ca 15%"}, {"frequency_cm-1": 68, "symmetry": "B2", "area_percent_of_strongest": null, "kinetic_energy_and_motion": "Sn 66%, Ca 23%"}, {"frequency_cm-1": 76, "symmetry": "A1", "area_percent_of_strongest": null, "kinetic_energy_and_motion": "Sr 49%, Sn 36%"}, {"frequency_cm-1": 77, "symmetry": "A2", "area_percent_of_strongest": null, "kinetic_energy_and_motion": "Sn 70%, Sr 23%"}, {"frequency_cm-1": 80, "symmetry": "B1", "area_percent_of_strongest": null, "kinetic_energy_and_motion": "Sn 74%, Ca 24%"}, {"frequency_cm-1": 85, "symmetry": "A1", "area_percent_of_strongest": null, "kinetic_energy_and_motion": "Sn 73%, Sr 19%"}, {"frequency_cm-1": 92, "symmetry": "B2", "area_percent_of_strongest": null, "kinetic_energy_and_motion": "Sn 80%, Sr 16%"}, {"frequency_cm-1": 93, "symmetry": "B1", "area_percent_of_strongest": null, "kinetic_energy_and_motion": "Sr 70%, Sn 18%"}, {"frequency_cm-1": 93, "symmetry": "A2", "area_percent_of_strongest": null, "kinetic_energy_and_motion": "Sr 66%, Sn 27%"}, {"frequency_cm-1": 96, "symmetry": "A1", "area_percent_of_strongest": null, "kinetic_energy_and_motion": "Ca 50%, Sr 32%, Sn 18%"}, {"frequency_cm-1": 101, "symmetry": "B2", "area_percent_of_strongest": null, "kinetic_energy_and_motion": "Sn 50%, Sr 44%"}, {"frequency_cm-1": 103, "symmetry": "A1", "area_percent_of_strongest": null, "kinetic_energy_and_motion": "Sn 46%, Sr 44%"}, {"frequency_cm-1": 104, "symmetry": "B2", "area_percent_of_strongest": null, "kinetic_energy_and_motion": "Sr 54%, Ca 37%"}, {"frequency_cm-1": 110, "symmetry": "B2", "area_percent_of_strongest": null, "kinetic_energy_and_motion": "Sn 82%"}, {"frequency_cm-1": 111, "symmetry": "B1", "area_percent_of_strongest": null, "kinetic_energy_and_motion": "Ca 59%, Sn 35%"}, {"frequency_cm-1": 111, "symmetry": "A2", "area_percent_of_strongest": null, "kinetic_energy_and_motion": "Ca 95%"}, {"frequency_cm-1": 113, "symmetry": "A1", "area_percent_of_strongest": null, "kinetic_energy_and_motion": "Ca 62%, Sn 37%"}, {"frequency_cm-1": 121, "symmetry": "A1", "area_percent_of_strongest": null, "kinetic_energy_and_motion": "Ca 60%, Sn 36%"}, {"frequency_cm-1": 122, "symmetry": "B2", "area_percent_of_strongest": null, "kinetic_energy_and_motion": "Ca 55%, Sr 24%, Sn 21%"}, {"frequency_cm-1": 139, "symmetry": "B2", "area_percent_of_strongest": null, "kinetic_energy_and_motion": "Ca 76%, Sn 19%"}, {"frequency_cm-1": 151, "symmetry": "A1", "area_percent_of_strongest": null, "kinetic_energy_and_motion": "Ca 85%"}, {"frequency_cm-1": 155, "symmetry": "B2", "area_percent_of_strongest": null, "kinetic_energy_and_motion": "Ca 96%"}, {"frequency_cm-1": 169, "symmetry": "A1", "area_percent_of_strongest": null, "kinetic_energy_and_motion": "Ca 88%"}, {"frequency_cm-1": 171, "symmetry": "B2", "area_percent_of_strongest": null, "kinetic_energy_and_motion": "Ca 81%, Sr 18%"}, {"frequency_cm-1": 178, "symmetry": "A2", "area_percent_of_strongest": null, "kinetic_energy_and_motion": "Ca 86%"}, {"frequency_cm-1": 180, "symmetry": "B1", "area_percent_of_strongest": null, "kinetic_energy_and_motion": "Ca 86%"}, {"frequency_cm-1": 182, "symmetry": "A1", "area_percent_of_strongest": null, "kinetic_energy_and_motion": "Ca 89%"}, {"frequency_cm-1": 188, "symmetry": "B2", "area_percent_of_strongest": null, "kinetic_energy_and_motion": "Ca 88%"}, {"frequency_cm-1": 188, "symmetry": "A2", "area_percent_of_strongest": null, "kinetic_energy_and_motion": "Ca 90%"}, {"frequency_cm-1": 192, "symmetry": "A1", "area_percent_of_strongest": null, "kinetic_energy_and_motion": "Ca 92%"}, {"frequency_cm-1": 197, "symmetry": "B1", "area_percent_of_strongest": null, "kinetic_energy_and_motion": "Ca 91%"}, {"frequency_cm-1": 204, "symmetry": "B2", "area_percent_of_strongest": null, "kinetic_energy_and_motion": "Ca 92%"}], "optical_modes_by_where_symmetry_allows_them": {"Raman": "6A2", "Raman and infrared": "11A1 + 5B1 + 11B2"}, "mean_electronic_permittivity": 13.58}, "structure": {"cell": {"a": 5.112, "b": 9.569, "c": 8.234}, "sites": [["Sr", "2a", 0, 0.0662, 0], ["Ca", "2a", 0, 0.3252, 0.3697], ["Ca", "2b", 0.5, 0.1828, 0.6722], ["Ca", "2b", 0.5, 0.4293, 0.0441], ["Sn", "2a", 0, 0.3606, 0.7614], ["Sn", "2b", 0.5, 0.144, 0.2793]], "relaxed_in": "r²SCAN", "starting_structure": "a calculated one from the Alexandria database"}, "ground_state": {"method": "r²SCAN", "program": "dft", "energy_above_hull_meV_per_atom": 6, "magnetic_order": "none"}, "notes_on_the_results": {"notes": ["In r²SCAN the least direct gap is only 0.51 eV, under our limit of 0.7 eV, below which a response of third order depends strongly on the gap, and may not be converged. So the lines' areas are unsettled, and nothing that rests on them counts as a value.", "By the unsettled areas, the line of largest area, at 66 cm⁻¹ and of symmetry A1, has an efficiency of 2020 × 10⁻⁹ per cm and steradian, and 13% of the area of all the transverse lines. Together, they have 15182 × 10⁻⁹ per cm and steradian.", "The line at 169 cm⁻¹ is 76% as strong as the strongest, so the calculation's error could make them change places.", "For the three strongest lines by the unsettled areas, the sites with at least 15% of the kinetic energy are: Sn1 (42%), Sn2 (22%) and Sr (20%) in the A1 line at 66 cm⁻¹; Ca2 (54%) and Ca1 (22%) in the A1 line at 169 cm⁻¹; Sr (49%) and Sn2 (23%) in the A1 line at 76 cm⁻¹. An element's sites are numbered in the structure's order.", "With a least direct gap of only 0.51 eV in r²SCAN, the Raman strengths are rough, and in our test a gap of 1.2 eV gave ZnO the wrong strongest line. They grow fast as a gap narrows, so any error in the gap shows in them, and a laser of 2.33 eV that is near the real gap, or above it, gives other strengths, by resonance.", "The remaining notes are on the crystal's structure and ground state.", "At its size, the gap in r²SCAN is typically 20 to 40% too narrow, by our tests, and can be under half the real one."]}, "run_times": {"this_property": ["r²SCAN DFPT Γ-point phonons, permittivity and Born charges with their ground state (12 atoms, 108 k-points, further k-points of its own for the field's response): 4.7 min on 16 vCPUs (Intel Xeon).", "r²SCAN DFPT Raman tensors and χ⁽²⁾ with their ground state (12 atoms, 45 k-points, 300-point k-mesh for the density and further k-points of its own for the field's response): 18 min on 16 vCPUs (AMD EPYC).", "Together these used 6.0 vCPU-hours."]}}